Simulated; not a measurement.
{"film": "NiSi", "face": "NiSi(111)", "precursor": "NiCp(NO)", "co_reactants": ["SiH2Cl2"], "abbreviations": {"CpH": "cyclopentadiene, C5H6", "Cp": "cyclopentadienyl, C5H5"}, "about": "A calculated cycle of thermal atomic layer deposition (ALD), in growth on one face of the film itself, so it says nothing of nucleation on another material. Its values are calculated, and use a measurement only where they say so. The precursor and the process may never have been tried, and volatility wasn't calculated. * marks an adsorbed species, (g) a gas and (s) a solid. Formulas show which atoms are joined, and no multiple bonds.", "caveat": "In rev-vdW-DF2's tests of this slab with Cl, CO and an adatom, a finer k-mesh than the energies' moved an energy of adsorption by up to 0.01 eV (0.8%), a wider cell (where the site was the same) by 0.009 eV (0.7%), and more held layers by 0.03 eV (2.3%), where the percentages are of those energies' mean size.", "series": ["Thermal ALD on NiSi(111) with SiH2Cl2, in which the metal's precursor changes", "Thermal ALD on NiSi(111) from NiCp(NO), in which the co-reactant changes", "Thermal ALD from NiCp(NO) and SiH2Cl2, in which the film or its face changes"], "conditions": "NiCp(NO) at 10 Pa for 2 s, then SiH2Cl2 at 100 Pa for 10 s, each followed by 5 s in vacuum.", "method": {"slab": "The slab was cut from the crystal at rev-vdW-DF2's lattice (a = 5.156, b = 3.364, c = 5.600 Å), and is 8.2 Å thick, with its lowest 57% of atoms held and Ni and Si outermost. In rev-vdW-DF2 it had the lowest surface energy, by only 1 to 3%, of 39 endings of 9 low-index faces that aren't polar, each in its smallest cell, at chemical potentials midway between those of the film's equilibria with its two neighbouring solids.", "dft": "Plane-wave PAW DFT in our DFT code. Each adsorbed fragment and each step was calculated alone on a slab about 11 to 14 Å wide. Learned potentials proposed poses and paths, and rev-vdW-DF2 gave the structures and the adsorbates' harmonic vibrations. r²SCAN+rVV10, optB88-vdW and RPBE are single points on those. optB88-vdW is close kin to rev-vdW-DF2, so their agreement shows little. RPBE has no dispersion, and can leave a molecule unbound on those structures, which acts as a false barrier to its landing, so its kinetics means little for bulky precursors.", "network": "The steps were listed by rule: the loss of each ligand, the scissions of small fragments, chosen transfers of H and of ligands, and the ways to volatile products. A step outside that list may be faster. A metal complex or silane that any of our cycles doses is taken only in the pose in which it lands, even where a step makes it on the face. Some have a form that is lower by 0.2 to about 2 eV, so such a step can be far too slow. A larger ligand breaks down only by the one or two routes that a rough search with the learned potential PET-MAD found easiest, and takes H in one order. That choice matters: for one Ru precursor, adding other cycles' carbon fragments cut the growth 7 to 600 times, and the precursor's own deposition thousands of times.", "rates": "Harmonic transition-state theory, on the adsorbates' own modes less a saddle's lowest, with those under 50 cm⁻¹ raised to that, and ideal gases with their full entropy. There's no tunnelling, and equivalent paths count once. Diffusion and a molecule's landing in its adsorbed state are assumed to have no barrier. An atom joins or leaves a solid, with no barrier, as a bare adatom. On a flat face a lone one usually lies well above the solid, so the last ligand may leave more easily at a real step or island. A metal atom can also do so with one of the face's O, as at a kink, and in a further run with one halogen. Either can give etching, which may or may not be real. Where DFT's layers of a compound film's own elements, or of Al or Zn, gather into islands, atoms also pass straight between those and the solids, which can speed etching as well as growth, though a step's values are a lone adatom's. Other atoms first have to leave theirs.", "simulation": "Our own mean-field rate equations, with 15 sites a nm² and nothing fitted to measurements, ran from the clean face for up to 100 cycles. Residues can go on building up for thousands, so even a growth that isn't marked as still changing may later fall, or stop. By-products never return, one with a metal, Si or B but no C or H leaves no faster than its vapour pressure in that functional allows (where it isn't also a reactant, and the calculated solids and 100 Pa of O2 can make it up; RPBE's is often many powers of ten above the others', and can give false etching), and the face keeps its structure. In a cycle, residues stay on top and block the face, and a solid that their chemical potentials favour is only noted. The precursor was also run by itself, on the steps that all its cycles on this face share, and once more with its metal's carbides, nitrides, oxides and phosphides free to grow and one atomic layer of the film within reach. Any carbon of its own can also become graphite, with no barrier, in a third such run, and in no other. In those three its own O, and its N except on a nitride, are crowded as its other fragments are. No other solid has a surface of its own, so the model can miss the growth of an oxide that ends a real window. The cycles ended sooner only where they repeated exactly, or were very slow to integrate. Any others are marked as still changing if their deposit varied by over 5% plus 0.005 atoms a nm² in the last 30, unless they swing. A swing's mean can depend on the time steps. The metal and each calculated compound of the film's two elements can grow, with no barrier to nucleation or to mixing, though a bare metal atom reaches a compound only through its pure solid, and one atomic layer of the earlier film can react in each cycle, or in the whole of a reactant's run by itself. Many windows rest on that depth. Si or B that nothing takes up stays adsorbed, so its dose limits itself by assumption. Bare foreign adatoms that are under 1e-20 a site name no solid, unless the face also holds islands of them, or bare carbon chains.", "crowding": "A fragment's binding weakens as in DFT's layers of it, or of one with the same two or more atoms other than H, and steeply beyond the densest, which a small cell can make too sharp for a large ligand. Any other, and NH3, is raised by the layer's spreading pressure times its van der Waals footprint, and if it's volatile by at most its binding. Any attraction in DFT's layers is left out, unless single atoms gather into islands. A gas with a calculated vapour pressure counts as volatile above 1e-4 Pa, a sharp switch that can itself start or stop the growth. Only this cycle's own layers lend their curves, so another cycle on this face may crowd the same fragment differently. A molecule that may lie on top of the layer takes almost no room, so one that evaporates slowly can pile up past a layer. A metal complex's saddle is raised as its reactants are, and any other by the mean of its two sides. There are no hydrogen bonds between unlike species, so NH3 and H2O are hindered too much. In 5678 of our rev-vdW-DF2 calculations of a fragment or a saddle in a layer of another, made after this rule was chosen, the mean rise was 0.52 eV, and 0.80 eV by this rule, whose mean error was 0.50 eV (77% of the rises' mean size). 40% of those layers were of O, CO, Cl or F, and 75% on pure metals. A full layer can jam, since a step's products need their whole size in it, which can give a false lack of growth. Growth can be very sensitive to those sizes: making one residue 7% smaller cut one cycle's a hundredfold, and giving fragments that differ only in H their own sizes, in place of one, moved some onsets by over 200 K, in several functionals alike. The model also assumes that H crowds only H, that bare metal atoms crowd only each other, that a co-reactant's own O, N, halogen, Si, B, Al or Zn species crowd only each other (but for O beside a halide or oxide precursor), and that all the rest crowd each other. In DFT's layers those groups do crowd each other. The assumption stands in for a real layer's defects and for reactions on top of it, so the groups' amounts can add up to more than a real face holds. One further run has a single group. Where a layer was calculated in two cells, and its lone fragment binds more strongly in the wider one than in the narrower, that gain counts as part of the crowding here, also for the fragments that take its curve, and so isn't in the printed steps."}, "checks_against_measurements": ["This model missed our pass mark against published processes (70% of each outcome right, and temperatures within 50 K, better than guessing their median and 75% in order). So did an earlier version, whose cases guided its changes. It ran at its own doses, on flat faces, and is fitted to no case, but wasn't built blind to any. Growth counted, self-limited or not, at any temperature that the paper tried, unless one foreign solid stayed favoured. The figures are rev-vdW-DF2's. Its new cases are too few for a pass. Of 6 processes that grew the metal, it grew it in 3, but all of those are just old cases with one more dose. In 6 that grew an oxide or a nitride, it grew no metal, but nothing else either. For 7 precursors, its temperatures of decomposition were a mean 219 K from the published ones (42% of the absolute temperature; +162 K with its sign), or 120 K (23%; +40 K) if their carbon can become graphite, against 85 K for guessing their median. Many of the published ones are only upper bounds, and one is disputed. On the old cases, which are no test of the changes, it grew the metal in 19 of the 24 that did (RPBE in 4, and rev-vdW-DF2 in 2 if every adsorbate crowds every other), and wrongly in 3 of the 11 that didn't. It was off by 78 K (16%; +58 K) in 18 lowest reported temperatures of growth, against 47 K for guessing, and by 267 K (50%; +255 K) in 8 of decomposition, or 126 K (24%; +37 K) with graphite, against 86 K. Temperatures outside 50 to 650 °C count as those ends, and without graphite 9 of the 15 precursors didn't decompose below 650 °C. Most of the processes that grew the metal burn the ligands of Ru, Rh or Ir, and none confirms the model's growth from a chloride, or of a silicide or an aluminide.", "Against the tabulated enthalpies of 26 whole reactions of 12 precursors (halides, carbonyls and RuO₄), for each molecule of precursor, the mean absolute error was 1.57 eV (47% of the mean size) in rev-vdW-DF2, 1.59 (47%) in r²SCAN+rVV10, 1.94 (57%) in optB88-vdW and 1.76 (52%) in RPBE. Every one was too far uphill in every method, so the methods' spread doesn't show this error. VASP repeated three of them in all but RPBE, and was a further 0.05 to 0.36 eV uphill (2% to 13% of the error). In rev-vdW-DF2, 93 differences between them of over 0.3 eV (5.1 on average) were 15% off, and 95% had the right sign. So rev-vdW-DF2 missed our pass mark (0.5 eV and 15%). For 3 that burn two precursors' ligands, the mean absolute error was 5.53 eV (8.9% of the mean size) in rev-vdW-DF2, 4.46 (7.1%) in r²SCAN+rVV10, 5.67 (9.1%) in optB88-vdW and 4.88 (7.8%) in RPBE. So rev-vdW-DF2 missed our pass mark (the same).", "Against 15 barriers of small molecules on Ru, Rh, Ir and NiAl, derived from measurements (three are those of functionals that match molecular beams, one of them RPBE), the mean absolute error was 0.41 eV (46% of the mean size) in rev-vdW-DF2, 0.50 (55%) in r²SCAN+rVV10, 0.35 (39%) in optB88-vdW and 0.16 (18%) in RPBE. On average rev-vdW-DF2 put the 7 from the gas 0.56 eV (77%) too low, the 5 splittings on the surface 0.29 eV (31%) too low and the 3 recombinations 0.28 eV (22%) too high. In rev-vdW-DF2, 29 differences between them of over 0.2 eV (0.87 on average) were 58% off, and 86% had the right sign. So rev-vdW-DF2 missed our pass mark (0.2 eV and 25%, with differences under 50% off and 85% right in sign). RPBE met it. Trends between faces are barely tested. No measured case had a halogen, a precursor or a large ligand, or was on Mo or a silicide.", "Against 9 binding energies of H, O and small molecules on Ru, Rh and Ir, derived from measurements, the mean absolute error was 0.33 eV (29% of the mean size) in rev-vdW-DF2, 0.49 (43%) in r²SCAN+rVV10, 0.33 (29%) in optB88-vdW and 0.29 (25%) in RPBE. In rev-vdW-DF2, all of them were too strong. RPBE's error is mostly that of NH₃ and two alkanes, which it binds too weakly or not at all. In rev-vdW-DF2, 7 differences between them of over 0.2 eV (0.61 on average) were 25% off, and 100% had the right sign. So rev-vdW-DF2 missed our pass mark (0.2 eV and 25%, with differences under 50% off and 85% right in sign). Trends between faces are barely tested. No measured case had a halogen, a precursor or a large ligand, or was on Mo or a compound."], "this_network": {"fragments": 89, "steps": {"with a saddle": 127, "with no saddle on their lowest proposed path": 2, "with an estimated top": 1, "dropped, since a fragment of theirs falls apart by itself": 1}, "layers": 24}, "how_steps_are_given": "Each functional's list is the reaction energy and the barrier (electronic, in eV), and log10 of the rate constant per second at 200, 300 and 400 °C. All are for the bare face, and count from reactants that lie apart, so crowding changes them. A rate is the constant times each reactant's coverage, and a landing's is for one site at its dose's pressure. The bonds and the prefactor are rev-vdW-DF2's, and the prefactor goes with the electronic barrier at 300 °C. The lists of fastest steps rank only scissions, chosen transfers and desorption, and not additions or most other reverse steps, which may be faster.", "cycle": {"simulation": "rev-vdW-DF2's at 525 °C", "outcome": "self-limited growth, with solid C favoured", "its mean cycle's balance for each Ni atom, to two figures, without traces but with side reactions, which an endless supply of gas can make huge": "NiCp(NO)(g) + 200 SiH2Cl2(g) → 0.012 Ni3Si2(s) + 0.95 NiSi(s) + 0.22 CpH(g) + 200 SiCl2(g) + 1.4 C2H2(g) + 0.066 HCN(g) + CO(g) + 200 H2(g) + 0.47 N2(g) + 2 HCl(g)", "route": "One closed route along that cycle's net flows, for one unit of NiSi. Others run beside it, so its net reaction needn't be the balance.", "net": {"reaction": "NiCp(NO)(g) + SiH2Cl2(g) → NiSi(s) + 2/3 CpH(g) + 1/3 C2H2(g) + CO(g) + 1/6 H2(g) + 1/2 N2(g) + 2 HCl(g)", "electronic energy, and free energy at 200, 300 and 400 °C with each gas at 1 bar, in eV": {"rev-vdW-DF2": [0.29, -1.7, -2.07, -2.45], "r²SCAN+rVV10": [0.33, -1.65, -2.02, -2.4], "optB88-vdW": [0.35, -1.64, -2.01, -2.38], "RPBE": [0.26, -1.72, -2.09, -2.47]}, "agreement": "The functionals agree on the sign at 300 °C, where they differ by up to 0.08 eV, or 4% of its mean size.", "by_other_methods": {"about": "Enthalpy at 298 K, partly from measurement. The gases and the solid's free atoms are in each method, in Gaussians, with rev-vdW-DF2's vibrations. The atoms condense by their elements' measured enthalpies of sublimation (CRC Handbook, 2000), and a compound forms from its elements in rev-vdW-DF2. It has no spin–orbit coupling, whose lowering of a heavy atom would put deposition further downhill. No rate or simulation uses it. Against the tabulated enthalpies of 12 reductions of gaseous halides and oxides by H₂, the mean absolute error was 0.46 eV (20% of the mean size) in ωB97M-V, 0.55 (23%) in ωB97M(2) and 0.35 (15%) in CCSD(T). So ωB97M-V missed our pass mark (0.5 eV and 15%). On the 26 reactions by which the slabs' methods were checked, the mean absolute error was 0.72 eV (21% of the mean size) in ωB97M-V, 0.85 (25%) in ωB97M(2) and 0.32 (9.4%) in CCSD(T). On the 3 that burn ligands, the mean absolute error was 1.68 eV (2.7% of the mean size) in ωB97M-V, 1.68 (2.7%) in ωB97M(2) and 0.32 (2.1%) in CCSD(T) (on the 1 that gave a value). No scored case had Rh or Ir. The double hybrid ωB97M(2) can break down on Ni and Co complexes: it gives 4.0 eV for Ni(CO)4 → Ni + 4 CO, over twice CCSD(T)'s 1.9. No scored case had Co.", "enthalpy_at_25_°C_eV": {"CCSD(T)": -0.68, "ωB97M-V": -1.81, "ωB97M(2)": -0.09}}}, "doses": [{"dose": "NiCp(NO)", "sum": "NiCp(NO)(g) + 1/3 C2* + Si* → Ni* + cyclo[CH(Si)CHCHCHCH]* + 2/3 CO(g) + 1/2 N2(g) + 1/3 O*", "steps": [{"step": "NiCp(NO)(g) → NiCp(NO)*", "rev-vdW-DF2": [-2.77, 0.0, 3.8, 3.8, 3.7], "r²SCAN+rVV10": [-3.27, 0.0, 3.8, 3.8, 3.7], "optB88-vdW": [-2.86, 0.0, 3.8, 3.8, 3.7], "RPBE": [-1.33, 0.0, 3.8, 3.8, 3.7]}, {"step": "NiCp(NO)* → Ni(Cp)* + NO*", "rev-vdW-DF2": [-0.96, 0.27, 10.0, 10.4, 10.8], "r²SCAN+rVV10": [-1.04, 0.36, 9.0, 9.6, 10.1], "optB88-vdW": [-0.95, 0.28, 9.8, 10.3, 10.7], "RPBE": [-0.72, 0.31, 9.5, 10.1, 10.5], "bonds_at_the_saddle": "Ni–N 2.27 Å", "log10_prefactor": 12.8}, {"step": "Ni(Cp)* → Ni* + (Cp)*", "rev-vdW-DF2": [-0.29, 1.06, 1.6, 3.6, 4.9], "r²SCAN+rVV10": [-0.38, 1.1, 1.3, 3.3, 4.7], "optB88-vdW": [-0.23, 1.04, 1.9, 3.8, 5.2], "RPBE": [-0.02, 1.24, -0.3, 2.0, 3.6], "bonds_at_the_saddle": "Ni–C 2.95 Å", "log10_prefactor": 12.9}, {"step": "(Cp)* + Si* → cyclo[CH(Si)CHCHCHCH]*", "rev-vdW-DF2": [0.59, 0.95, 3.8, 5.6, 6.9], "r²SCAN+rVV10": [0.7, 1.14, 1.8, 4.0, 5.5], "optB88-vdW": [0.51, 0.9, 4.4, 6.1, 7.3], "RPBE": [0.54, 0.79, 5.6, 7.1, 8.1], "bonds_at_the_saddle": "Si–C 2.34 Å", "log10_prefactor": 14.0}, {"step": "C2* → 2 C*", "times": "1/3", "rev-vdW-DF2": [0.35, 1.96, -7.2, -3.6, -1.1], "r²SCAN+rVV10": [0.06, 2.13, -9.0, -5.1, -2.3], "optB88-vdW": [0.35, 1.92, -6.8, -3.3, -0.8], "RPBE": [0.31, 1.99, -7.5, -3.8, -1.3], "bonds_at_the_saddle": "C–C 2.45 Å", "log10_prefactor": 13.6}, {"step": "NO* → N* + O*", "rev-vdW-DF2": [-2.54, 0.16, 11.7, 11.9, 12.1], "r²SCAN+rVV10": [-2.74, 0.22, 11.0, 11.4, 11.7], "optB88-vdW": [-2.61, 0.11, 12.2, 12.3, 12.5], "RPBE": [-2.57, 0.16, 11.6, 11.9, 12.1], "bonds_at_the_saddle": "N–O 1.80 Å", "log10_prefactor": 13.3}, {"step": "C* + O* → CO*", "times": "2/3", "rev-vdW-DF2": [1.06, 2.01, -8.1, -4.3, -1.7], "r²SCAN+rVV10": [1.48, 2.35, -11.7, -7.3, -4.3], "optB88-vdW": [1.08, 2.03, -8.2, -4.5, -1.8], "RPBE": [0.68, 2.07, -8.6, -4.8, -2.1], "bonds_at_the_saddle": "C–O 2.00 Å", "log10_prefactor": 13.4}, {"step": "CO* → CO(g)", "times": "2/3", "rev-vdW-DF2": [1.01, 1.01, 5.8, 7.6, 8.7], "r²SCAN+rVV10": [1.08, 1.08, 5.2, 7.0, 8.3], "optB88-vdW": [0.98, 0.98, 6.2, 7.8, 9.0], "RPBE": [0.68, 0.68, 9.4, 10.5, 11.2], "log10_prefactor": 16.5}, {"step": "2 N* → N2*", "times": "1/2", "rev-vdW-DF2": [1.13, 2.21, -10.1, -6.0, -3.1], "r²SCAN+rVV10": [1.26, 2.37, -11.8, -7.4, -4.3], "optB88-vdW": [1.23, 2.24, -10.4, -6.2, -3.3], "RPBE": [1.17, 2.2, -9.9, -5.9, -3.0], "bonds_at_the_saddle": "N–N 2.04 Å", "log10_prefactor": 13.4}, {"step": "N2* → N2(g)", "times": "1/2", "rev-vdW-DF2": [0.29, 0.29, 13.0, 13.1, 13.1], "r²SCAN+rVV10": [0.42, 0.42, 12.9, 13.1, 13.1], "optB88-vdW": [0.25, 0.25, 13.0, 13.1, 13.1], "RPBE": [-0.59, 0.0, 13.0, 13.1, 13.1], "log10_prefactor": 15.6}]}, {"dose": "SiH2Cl2", "sum": "Ni* + cyclo[CH(Si)CHCHCHCH]* + SiH2Cl2(g) + 1/3 O* → NiSi(s) + 2/3 CpH(g) + 1/3 C2H2(g) + 1/3 CO(g) + 1/6 H2(g) + 2 HCl(g) + 1/3 C2* + Si*", "steps": [{"step": "cyclo[CH(Si)CHCHCHCH]* → (Cp)* + Si*", "rev-vdW-DF2": [-0.59, 0.37, 10.1, 10.8, 11.3], "r²SCAN+rVV10": [-0.7, 0.44, 9.3, 10.1, 10.7], "optB88-vdW": [-0.51, 0.39, 9.8, 10.6, 11.1], "RPBE": [-0.54, 0.25, 11.4, 11.8, 12.2], "bonds_at_the_saddle": "Si–C 2.34 Å", "log10_prefactor": 14.0}, {"step": "(Cp)* → cyclo[CCHCHCHCH]* + H*", "times": "1/3", "rev-vdW-DF2": [0.35, 1.64, -2.6, 0.2, 2.2], "r²SCAN+rVV10": [0.31, 1.68, -3.1, -0.1, 1.9], "optB88-vdW": [0.28, 1.65, -2.8, 0.1, 2.1], "RPBE": [0.14, 1.78, -4.1, -1.0, 1.1], "bonds_at_the_saddle": "C–H 1.87 Å", "log10_prefactor": 14.6}, {"step": "cyclo[CCHCHCHCH]* → cyclo[CCCHCHCH]* + H*", "times": "1/3", "rev-vdW-DF2": [-0.51, 0.87, 5.7, 7.0, 7.9], "r²SCAN+rVV10": [-0.6, 0.93, 5.0, 6.5, 7.5], "optB88-vdW": [-0.53, 0.92, 5.1, 6.6, 7.6], "RPBE": [-0.54, 0.88, 5.5, 6.8, 7.8], "bonds_at_the_saddle": "C–H 1.49 Å", "log10_prefactor": 14.6}, {"step": "cyclo[CCCHCHCH]* → CHCHCHCC*", "times": "1/3", "rev-vdW-DF2": [0.7, 2.16, -9.4, -5.5, -2.7], "r²SCAN+rVV10": [0.67, 2.22, -10.1, -6.0, -3.2], "optB88-vdW": [0.69, 2.11, -8.9, -5.1, -2.4], "RPBE": [0.99, 2.29, -10.8, -6.7, -3.7], "bonds_at_the_saddle": "C–C 2.09 Å", "log10_prefactor": 13.5}, {"step": "CHCHCHCC* → CHCHCH* + C2*", "times": "1/3", "rev-vdW-DF2": [-0.01, 1.52, -3.0, -0.2, 1.7], "r²SCAN+rVV10": [-0.2, 1.47, -2.4, 0.2, 2.1], "optB88-vdW": [-0.03, 1.54, -3.2, -0.4, 1.6], "RPBE": [-0.01, 1.61, -3.9, -1.0, 1.1], "bonds_at_the_saddle": "C–C 2.18 Å", "log10_prefactor": 13.2}, {"step": "SiH2Cl2(g) → SiH2Cl2*", "rev-vdW-DF2": [-0.4, 0.0, 4.9, 4.9, 4.8], "r²SCAN+rVV10": [-0.42, 0.0, 4.9, 4.9, 4.8], "optB88-vdW": [-0.49, 0.0, 4.9, 4.9, 4.8], "RPBE": [0.21, 0.21, -0.5, 0.1, 0.6]}, {"step": "SiH2Cl2* → SiHCl2* + H*", "rev-vdW-DF2": [-1.27, 0.18, 9.8, 10.1, 10.3], "r²SCAN+rVV10": [-1.47, 0.16, 10.0, 10.3, 10.5], "optB88-vdW": [-1.24, 0.27, 8.9, 9.4, 9.7], "RPBE": [-1.21, 0.28, 8.8, 9.3, 9.6], "bonds_at_the_saddle": "Si–H 1.56 Å", "log10_prefactor": 11.7}, {"step": "SiHCl2* → SiHCl* + Cl*", "rev-vdW-DF2": [-0.56, 0.27, 9.9, 10.4, 10.8], "r²SCAN+rVV10": [-0.65, 0.27, 10.0, 10.4, 10.8], "optB88-vdW": [-0.51, 0.35, 9.2, 9.8, 10.2], "RPBE": [-0.53, 0.44, 8.2, 9.0, 9.6], "bonds_at_the_saddle": "Si–Cl 2.90 Å", "log10_prefactor": 12.8}, {"step": "CHCHCH* → C2H2* + CH*", "times": "1/3", "rev-vdW-DF2": [0.18, 1.6, -3.5, -0.6, 1.4], "r²SCAN+rVV10": [0.06, 1.6, -3.4, -0.6, 1.4], "optB88-vdW": [0.27, 1.67, -4.2, -1.2, 0.9], "RPBE": [0.25, 1.78, -5.3, -2.2, 0.1], "bonds_at_the_saddle": "C–C 2.24 Å", "log10_prefactor": 13.5}, {"step": "SiHCl* → SiCl* + H*", "rev-vdW-DF2": [-0.83, 0.28, 9.7, 10.2, 10.5], "r²SCAN+rVV10": [-1.05, 0.26, 9.9, 10.3, 10.7], "optB88-vdW": [-0.73, 0.32, 9.2, 9.8, 10.2], "RPBE": [-0.76, 0.37, 8.7, 9.4, 9.8], "bonds_at_the_saddle": "Si–H 1.50 Å", "log10_prefactor": 12.6}, {"step": "C2H2* → C2H2(g)", "times": "1/3", "rev-vdW-DF2": [2.81, 2.81, -11.8, -6.8, -3.2], "r²SCAN+rVV10": [3.17, 3.17, -15.7, -9.9, -5.9], "optB88-vdW": [2.72, 2.72, -10.8, -5.9, -2.5], "RPBE": [2.24, 2.24, -5.7, -1.7, 1.1], "log10_prefactor": 18.0}, {"step": "CH* → C* + H*", "times": "1/3", "rev-vdW-DF2": [0.42, 1.76, -4.0, -1.0, 1.2], "r²SCAN+rVV10": [0.24, 1.87, -5.2, -1.9, 0.4], "optB88-vdW": [0.39, 1.78, -4.2, -1.2, 1.0], "RPBE": [0.43, 1.78, -4.2, -1.2, 1.0], "bonds_at_the_saddle": "C–H 1.73 Å", "log10_prefactor": 14.5}, {"step": "(Cp)* + H* → CpH*", "times": "2/3", "rev-vdW-DF2": [0.35, 1.22, 0.4, 2.6, 4.1], "r²SCAN+rVV10": [0.45, 1.38, -1.3, 1.2, 3.0], "optB88-vdW": [0.37, 1.24, 0.2, 2.4, 4.0], "RPBE": [0.32, 1.19, 0.7, 2.9, 4.4], "bonds_at_the_saddle": "C–H 1.46 Å", "log10_prefactor": 13.3}, {"step": "CpH* → CpH(g)", "times": "2/3", "rev-vdW-DF2": [1.98, 1.98, -1.5, 2.1, 4.6], "r²SCAN+rVV10": [2.3, 2.3, -4.9, -0.7, 2.2], "optB88-vdW": [1.89, 1.89, -0.5, 2.9, 5.2], "RPBE": [0.78, 0.78, 11.3, 12.7, 13.1], "log10_prefactor": 19.5}, {"step": "SiCl* + H* → HCl* + Si*", "rev-vdW-DF2": [1.51, 1.69, -4.2, -1.2, 0.9], "r²SCAN+rVV10": [1.72, 1.91, -6.5, -3.1, -0.7], "optB88-vdW": [1.55, 1.77, -5.1, -1.9, 0.3], "RPBE": [1.5, 1.76, -4.9, -1.8, 0.4], "bonds_at_the_saddle": "Si–Cl 2.73 Å, Cl–H 1.48 Å", "log10_prefactor": 13.7}, {"step": "Cl* + H* → HCl*", "rev-vdW-DF2": [1.89, 1.94, -7.1, -3.6, -1.1], "r²SCAN+rVV10": [2.16, 2.17, -9.5, -5.6, -2.8], "optB88-vdW": [1.92, 2.02, -7.9, -4.3, -1.7], "RPBE": [1.82, 1.96, -7.3, -3.7, -1.2], "bonds_at_the_saddle": "Cl–H 1.40 Å", "log10_prefactor": 13.5}, {"step": "HCl* → HCl(g)", "times": "2", "rev-vdW-DF2": [0.28, 0.28, 11.5, 11.9, 12.1], "r²SCAN+rVV10": [0.29, 0.29, 11.3, 11.7, 12.0], "optB88-vdW": [0.31, 0.31, 11.2, 11.6, 11.9], "RPBE": [-0.04, 0.0, 13.0, 13.1, 13.1], "log10_prefactor": 14.3}, {"step": "C* + O* → CO*", "times": "1/3", "values": "as above"}, {"step": "CO* → CO(g)", "times": "1/3", "values": "as above"}, {"step": "2 H* → H2*", "times": "1/6", "rev-vdW-DF2": [1.15, 1.33, -0.4, 2.0, 3.7], "r²SCAN+rVV10": [1.43, 1.52, -2.3, 0.4, 2.3], "optB88-vdW": [1.15, 1.39, -1.0, 1.5, 3.2], "RPBE": [1.08, 1.35, -0.6, 1.8, 3.5], "bonds_at_the_saddle": "H–H 0.88 Å", "log10_prefactor": 13.7}, {"step": "H2* → H2(g)", "times": "1/6", "rev-vdW-DF2": [0.07, 0.07, 10.9, 10.9, 10.8], "r²SCAN+rVV10": [0.06, 0.06, 11.0, 11.0, 10.9], "optB88-vdW": [0.08, 0.08, 10.7, 10.7, 10.7], "RPBE": [-0.02, 0.0, 11.8, 11.6, 11.4], "log10_prefactor": 11.5}, {"step": "Ni* → Ni(s)", "reaction_energy_eV": {"rev-vdW-DF2": 0.51, "r²SCAN+rVV10": 0.51, "optB88-vdW": 0.49, "RPBE": 0.59}}, {"step": "Ni(s) + Si* → NiSi(s)", "reaction_energy_eV": {"rev-vdW-DF2": -0.52, "r²SCAN+rVV10": -0.36, "optB88-vdW": -0.51, "RPBE": -0.45}}]}]}, "competing_reactions": {"fastest_steps_of_each_reactant_and_ligand": {"NiCp(NO)*": [{"step": "NiCp(NO)* → Ni(Cp)* + NO*", "values": "as above"}, {"step": "NiCp(NO)* → Ni(NO)* + (Cp)*", "note": "Its top is the highest of several saddles.", "rev-vdW-DF2": [-0.54, 1.15, 0.8, 2.9, 4.3], "r²SCAN+rVV10": [-0.52, 1.25, -0.2, 2.0, 3.6], "optB88-vdW": [-0.38, 1.18, 0.5, 2.6, 4.1], "RPBE": [-0.55, 1.53, -3.2, -0.4, 1.5], "bonds_at_the_saddle": "Ni–C 2.55 Å", "log10_prefactor": 13.0}, {"step": "NiCp(NO)* → Ni(cyclo[CCHCHCHCH])(NO)* + H*", "rev-vdW-DF2": [-0.09, 1.66, -3.0, -0.2, 1.8], "r²SCAN+rVV10": [-0.23, 1.68, -3.2, -0.4, 1.6], "optB88-vdW": [-0.08, 1.76, -4.0, -1.1, 1.0], "RPBE": [0.14, 1.93, -5.8, -2.5, -0.2], "bonds_at_the_saddle": "C–H 1.59 Å", "log10_prefactor": 14.4}, {"step": "NiCp(NO)* → NiCp(NO)(g)", "rev-vdW-DF2": [2.77, 2.77, -11.4, -6.4, -2.9], "r²SCAN+rVV10": [3.27, 3.27, -16.7, -10.8, -6.6], "optB88-vdW": [2.86, 2.86, -12.4, -7.2, -3.6], "RPBE": [1.33, 1.33, 3.9, 6.3, 7.9], "log10_prefactor": 17.9}], "SiH2Cl2*": [{"step": "SiH2Cl2* → SiH2Cl2(g)", "rev-vdW-DF2": [0.4, 0.4, 12.0, 12.5, 12.9], "r²SCAN+rVV10": [0.42, 0.42, 11.8, 12.3, 12.7], "optB88-vdW": [0.49, 0.49, 11.0, 11.7, 12.2], "RPBE": [-0.21, 0.0, 13.0, 13.1, 13.1], "log10_prefactor": 16.0}, {"step": "SiH2Cl2* → SiHCl2* + H*", "values": "as above"}, {"step": "SiH2Cl2* → SiH2Cl* + Cl*", "note": "In DFT further bonds parted beyond its top.", "rev-vdW-DF2": [-1.33, 0.32, 8.8, 9.3, 9.7], "r²SCAN+rVV10": [-1.51, 0.27, 9.3, 9.8, 10.1], "optB88-vdW": [-1.31, 0.41, 7.9, 8.6, 9.1], "RPBE": [-1.21, 0.51, 6.8, 7.7, 8.3], "bonds_at_the_saddle": "Si–Cl 2.07 Å", "log10_prefactor": 12.2}], "(Cp)*": [{"step": "(Cp)* → cyclo[CCHCHCHCH]* + H*", "values": "as above"}, {"step": "(Cp)* → CHCHCHCHCH*", "rev-vdW-DF2": [0.45, 1.62, -3.4, -0.5, 1.6], "r²SCAN+rVV10": [0.36, 1.63, -3.6, -0.6, 1.5], "optB88-vdW": [0.39, 1.65, -3.7, -0.7, 1.4], "RPBE": [0.47, 1.68, -4.0, -1.0, 1.1], "bonds_at_the_saddle": "C–C 2.28 Å", "log10_prefactor": 13.8}], "NO*": [{"step": "NO* → N* + O*", "values": "as above"}, {"step": "NO* → NO(g)", "rev-vdW-DF2": [2.82, 2.82, -12.1, -7.0, -3.4], "r²SCAN+rVV10": [2.98, 2.98, -13.9, -8.5, -4.7], "optB88-vdW": [2.85, 2.85, -12.4, -7.2, -3.6], "RPBE": [1.91, 1.91, -2.4, 1.0, 3.4], "log10_prefactor": 17.8}]}, "the_precursor_alone": {"about": "One dose and purge of the precursor on the clean face at 400 °C, in rev-vdW-DF2's simulation.", "gases_given_off_less_taken_up_per_nm2": {"NiCp(NO)(g)": -7.1, "N2(g)": 3.4, "CpH(g)": 2.5, "H2(g)": 0.68, "C2H2(g)": 0.14}, "left_on_each_nm2": {"O*": 7.1, "Ni*": 2.7, "cyclo[CH(Si)CHCHCHCH]*": 2.5, "cyclo[CCCHCHCH]*": 1.9, "N*": 0.23, "CHCHCH*": 0.14}, "one_of_its_routes": "NiCp(NO)(g) → Ni* + 2/3 CpH(g) + 1/3 cyclo[CCCHCHCH]* + 1/2 N2(g) + O*", "steps": [{"step": "NiCp(NO)(g) → NiCp(NO)*", "values": "as above"}, {"step": "NiCp(NO)* → Ni(Cp)* + NO*", "values": "as above"}, {"step": "Ni(Cp)* → Ni* + (Cp)*", "times": "2/3", "values": "as above"}, {"step": "Ni(Cp)* → Ni(cyclo[CCHCHCHCH])* + H*", "times": "1/3", "rev-vdW-DF2": [-0.15, 1.59, -2.7, -0.2, 1.7], "r²SCAN+rVV10": [-0.31, 1.61, -3.0, -0.4, 1.5], "optB88-vdW": [-0.12, 1.62, -3.1, -0.4, 1.4], "RPBE": [-0.04, 1.89, -6.0, -2.8, -0.6], "bonds_at_the_saddle": "C–H 1.36 Å", "log10_prefactor": 13.8}, {"step": "Ni(cyclo[CCHCHCHCH])* → Ni* + cyclo[CCHCHCHCH]*", "times": "1/3", "rev-vdW-DF2": [0.21, 0.93, 3.7, 5.4, 6.5], "r²SCAN+rVV10": [0.24, 1.13, 1.6, 3.6, 5.0], "optB88-vdW": [0.18, 0.84, 4.7, 6.2, 7.2], "RPBE": [0.15, 0.96, 3.4, 5.1, 6.3], "bonds_at_the_saddle": "Ni–C 2.08 Å", "log10_prefactor": 13.5}, {"step": "cyclo[CCHCHCHCH]* → cyclo[CCCHCHCH]* + H*", "times": "1/3", "values": "as above"}, {"step": "(Cp)* + H* → CpH*", "times": "2/3", "values": "as above"}, {"step": "CpH* → CpH(g)", "times": "2/3", "values": "as above"}, {"step": "NO* → N* + O*", "values": "as above"}, {"step": "2 N* → N2*", "times": "1/2", "values": "as above"}, {"step": "N2* → N2(g)", "times": "1/2", "values": "as above"}]}, "by_thermodynamics": {"about": "Each reactant's most favourable overall reaction by itself or with the film, whatever its rate, among the calculated solids and this network's gases, by rev-vdW-DF2's free energy at 300 °C.", "NiCp(NO)": {"reaction": "27/2 NiSi(s) + NiCp(NO)(g) → 29/4 Ni2Si(s) + 1/4 Si3N4(s) + 1/2 SiO2(s) + 5 SiC(s) + 5/2 H2(g)", "electronic energy, and free energy at 200, 300 and 400 °C with each gas at 1 bar, in eV": {"rev-vdW-DF2": [-8.32, -9.11, -9.18, -9.25], "r²SCAN+rVV10": [-9.8, -10.59, -10.66, -10.72], "optB88-vdW": [-8.98, -9.77, -9.84, -9.9], "RPBE": [-5.87, -6.66, -6.74, -6.8]}, "agreement": "The functionals agree on the sign at 300 °C, where they differ by up to 3.92 eV, or 43% of its mean size."}, "SiH2Cl2": {"reaction": "1/2 NiSi(s) + SiH2Cl2(g) → 1/2 NiSi2(s) + 1/2 SiCl4(g) + H2(g)", "electronic energy, and free energy at 200, 300 and 400 °C with each gas at 1 bar, in eV": {"rev-vdW-DF2": [-0.1, -0.29, -0.32, -0.35], "r²SCAN+rVV10": [-0.14, -0.33, -0.36, -0.39], "optB88-vdW": [-0.02, -0.21, -0.24, -0.28], "RPBE": [0.04, -0.15, -0.18, -0.21]}, "agreement": "The functionals agree on the sign at 300 °C, where they differ by up to 0.18 eV, or 65% of its mean size."}}, "decomposition_in_the_gas": {"method": "Single points in Gaussian bases in our DFT code, on PBE0-D3(BJ) structures, for the single steps that a search with the learned potential OrbMol-v2 found likeliest. Saddles have transition-state theory's rates, and bonds that break without one a ceiling, from rejoining at every collision. The rates are for 10 Pa of the vapour in 100 Pa of N2, and are forward ones alone, so less is lost where the products rejoin. Surfaces, chains and routes of several steps aren't counted, and can be far faster. Against 5 measured rates of silanes' and aluminium alkyls' eliminations at high pressure, the rates were off by a mean factor of 18.1 in ωB97M-V, 19.8 in PBE0-D3(BJ) and 86.0 in r²SCAN-D4. As free-energy barriers, in ωB97M-V, 8 differences between them of over 0.2 eV (0.68 on average) were 29% off, and 100% had the right sign. So ωB97M-V missed our pass mark (tenfold, with differences under 50% off and 85% right in sign). No transition metal's rate was checked, nor the slowing at low pressure. These rates aren't in the simulation.", "NiCp(NO)": {"fastest_at_400_°C": "NiCp(NO) → NiCp + NO", "doubts": ["Some of these results are doubtful; see the notes after them."], "log10 of a ceiling on the calculated channels' forward rate per second at 200, 300 and 400 °C": {"ωB97M-V": [-5.5, -1.3, 1.3], "PBE0-D3(BJ)": [-10.2, -5.0, -1.4], "r²SCAN-D4": [-22.2, -14.8, -9.7], "ωB97M(2)": [-17.9, -11.3, -6.7], "CCSD(T)": [-17.3, -10.8, -6.3]}, "notes_on_the_results": {"doubts": ["ωB97M-V's energy of NiCp(NO) → NiCp + NO is 108 kJ/mol below CCSD(T)'s 351 (both electronic), so the main value is unsure."]}}, "SiH2Cl2": {"fastest_at_400_°C": "SiH2Cl2 → SiHCl + HCl", "log10 of the calculated channels' forward rate per second at 200, 300 and 400 °C": {"ωB97M-V": [-18.9, -13.3, -9.4], "PBE0-D3(BJ)": [-17.4, -12.1, -8.4], "r²SCAN-D4": [-18.2, -12.7, -8.9], "ωB97M(2)": [-19.7, -14.0, -10.0], "CCSD(T)": [-19.3, -13.6, -9.7]}}}}, "simulated_growth": {"about": "Simulated every 25 °C. Growth is the metal's atoms a nm² in the last cycle, and counts from 0.15. It's unlimited, as in chemical vapour deposition, if it's over 30 or if a dose of the precursor by itself still deposits over a quarter as much after 200 to 1,900 s of it, on the shared steps, which lack any traps or routes that this cycle's add. That deposit may then still be changing, by tenfold or more. What one reactant deposits otherwise is named at about that share, and etching is a net loss of the metal. Such rates assume an endless supply of gas. Self-limited growth needn't be saturated, since the cycle may clear the residues that stop a reactant by itself. A window is where growth is self-limited, the metal's share of the deposit is within 9 at.% of the film's, the precursor doesn't go on depositing with its residues, and no foreign solid is named. One is named only if it's favoured at the end of every dose (in unlimited growth, of the precursor's), among the elements and the incomplete set of compounds, nearly all binary, that were calculated. The face also has to hold over one atom a nm² of each of its foreign elements, even if only in whole ligands, so a solid may be favoured within a window too. Of several, the one that gains most for each of its atoms is named, though another may be more stable. Where the cycles swing, and no solid passes that test in all of them, one that passes it in over half of them is named. Wherever growth passed those tests as self-limited, up to five cycles were also run with the precursor's dose 100 times as long, and likewise with that of any co-reactant with Al or Zn. The precursor's part of a deposit is its metal, and that co-reactant's is all the rest. Unless that part was then under 4.5 atoms a nm², or under 7.5 times the usual growth, whole runs followed with the dose 10 and 100 times as long, and one that swings gives its mean. A rise from one length to the next is steep if each usual dose's length adds over 0.15 atoms a nm², and over a quarter of the usual growth. Growth doesn't count as self-limited where that part passes 45 atoms a nm² (80 for the precursor on a metal, with a co-reactant of Si or B, or with one of Al or Zn where the precursor alone deposits under 0.15) with or after a steep rise, even if it then levels off. Where the hundredfold dose gave under 45, but over 13.5 and over 22.5 times the usual growth, a dose 1,000 times as long was run too, which counts only if its own rise is steep. All those runs start from the clean face, which a longer dose can poison sooner, so a rise can be missed. The amounts are given up to 400 °C, and not for the further runs. All four functionals put every checked deposition from a halide, a carbonyl or RuO4 too far uphill, by about half of its enthalpy's mean size, so a lack of growth, or etching, may be false even where they agree.", "doubt": "The precursor's carbon has no sink in the model's main runs, so any that stays shuts the face, and limits the growth by assumption. A lack of deposition by the precursor alone, or a window's upper end, is therefore no sign that it's stable. In the other limit, if its carbon can also become graphite with no barrier, which may be too easy, the precursor alone still stops up to 650 °C in rev-vdW-DF2. Other residues, or fragments that don't reach bare C, can still shut the face, so that is no sign of stability either. Near or below the simulated amounts of N* and O*, DFT's layers rebuild the face or react, so their saturation is unsure, and a real face may go on reacting.", "rev-vdW-DF2": {"outcomes": {"50 to 175 °C": "no growth of NiSi, with solid Si3N4 favoured", "200 °C": "no growth of NiSi, with solid C favoured", "225 to 250 °C": "no growth of NiSi, with solid Si3N4 favoured", "275 to 375 °C": "no growth of NiSi, with solid C favoured", "400 to 475 °C": "no growth of NiSi, with solid SiO2 favoured", "500 °C": "no growth of NiSi, with solid C favoured", "525 to 650 °C": "self-limited growth, with solid C favoured"}, "°C": [100, 150, 200, 250, 300, 350, 400], "Ni in a cycle": [0, 0, 0, 0.013, 0.011, 0.0074, 0.025], "Si in a cycle": [0, 0, 0, 0.0059, 0.0052, 0.02, 0.051], "Ni from the precursor alone, with no sink for its carbon": [0, 0, 0, 0.013, 0, 0, 0], "Ni from the precursor alone, if its residues can form solids, and its carbon graphite, with no barrier": [0, 0, 0, 0.013, 0, 0, 0], "still_changing_in_the_last_cycle": "275 to 300, 350 and 400 to 425 °C", "earlier_cycles_that_did_grow_where_the_last_doesn't,_if_ten_or_more": {"75 °C": 10}, "where_the_layer_swings_from_cycle_to_cycle_so_that_the_last_ones'_mean_is_given": "525 to 550 °C", "C left in broken ligands by its first dose": [3.5, 14, 14, 16, 18, 19, 23], "at_400_°C_where_the_cycles_give_no_growth": {"left_on_each_nm2": {"O*": 7.6, "cyclo[CH(Si)CHCHCHCH]*": 2.0, "cyclo[CCCHCHCH]*": 2.0, "Cl*": 0.94}, "most_limiting_step": "None was confirmed. Making Cl* + OH* → HCl* + O* ten times faster both ways raises the growth a few cycles later from 0.027 to 0.048, the most of 13 tried that pile up no residue, but that gain fades. Over the last 20 of 200 more cycles the mean growth is 0.0019 with that haste, and 0.0021 without. No other step was followed so long."}}, "r²SCAN+rVV10": {"outcomes": {"50 to 175 °C": "no growth of NiSi, with solid Si3N4 favoured", "200 to 525 °C": "no growth of NiSi, with solid C favoured", "550 to 600 °C": "self-limited growth, off the film's composition, with solid C favoured", "625 °C": "self-limited growth, off the film's composition, with solid C favoured; a dose converts or removes nearly all of the main solid within reach, so the amounts may depend on that assumed depth", "650 °C": "self-limited growth, with solid C favoured; a dose converts or removes nearly all of the main solid within reach, so the amounts may depend on that assumed depth"}, "°C": [100, 150, 200, 250, 300, 350, 400], "Ni in a cycle": [0, 0, 0, 0, 0.0092, 0.012, 0.019], "Si in a cycle": [0, 0, 0, 0, 0, 0.0079, 0.017], "Ni from the precursor alone, with no sink for its carbon": [0, 0, 0, 0, 0.015, 0, 0], "Ni from the precursor alone, if its residues can form solids, and its carbon graphite, with no barrier": [0, 0, 0, 0, 0.015, 0, 0], "still_changing_in_the_last_cycle": "75, 300, 350, 450 and 550 °C", "C left in broken ligands by its first dose": [1.2, 14, 14, 16, 18, 19, 20], "at_400_°C_where_the_cycles_give_no_growth": {"left_on_each_nm2": {"O*": 8.5, "Ni*": 2.0, "cyclo[CH(Si)CHCHCHCH]*": 2.0, "cyclo[CCCHCHCH]*": 1.8}, "most_limiting_step": "None was confirmed. Making cyclo[CH(SiCl2)CHCHCHCH]* + Cl* → cyclo[CH(SiCl3)CHCHCHCH]* ten times faster both ways raises the growth a few cycles later from 0.017 to 0.053, the most of 3 tried that pile up no residue, but that gain fades. Over the last 20 of 200 more cycles the mean growth is 0.0019 with that haste, and 0.0027 without. No other step was followed so long."}}, "optB88-vdW": {"outcomes": {"50 to 175 °C": "no growth of NiSi, with solid Si3N4 favoured", "200 to 375 °C": "no growth of NiSi, with solid C favoured", "400 to 425 °C": "no growth of NiSi, with solid SiO2 favoured", "450 to 475 °C": "no growth of NiSi, with solid C favoured", "500 to 625 °C": "self-limited growth, with solid C favoured", "650 °C": "self-limited growth, with solid C favoured; a dose converts or removes nearly all of the main solid within reach, so the amounts may depend on that assumed depth"}, "°C": [100, 150, 200, 250, 300, 350, 400], "Ni in a cycle": [0, 0, 0.006, 0.017, 0.0062, 0, 0], "Si in a cycle": [0, 0, 0, 0.0084, 0.0054, 0.0084, 0.02], "Ni from the precursor alone, with no sink for its carbon": [0, 0, 0, 0.015, 0, 0, 0], "Ni from the precursor alone, if its residues can form solids, and its carbon graphite, with no barrier": [0, 0, 0, 0.015, 0, 0, 0], "still_changing_in_the_last_cycle": "250 to 300 and 475 °C", "earlier_cycles_that_did_grow_where_the_last_doesn't,_if_ten_or_more": {"75 °C": 11}, "C left in broken ligands by its first dose": [7.1, 14, 14, 16, 18, 20, 22], "at_400_°C_where_the_cycles_give_no_growth": {"left_on_each_nm2": {"O*": 8.1, "Ni*": 2.5, "cyclo[CH(Si)CHCHCHCH]*": 2.0, "cyclo[CCCHCHCH]*": 1.9}, "most_limiting_step": "None was confirmed. Making Cl* + H* → HCl* ten times faster both ways raises the growth a few cycles later from 0.004 to 0.021, the most of 1 tried that pile up no residue, but that gain fades. Over the last 20 of 200 more cycles the mean growth is 0.0014 with that haste, and 0.015 without. No other step was followed so long."}}, "RPBE": {"outcomes": {"50 to 275 °C": "no growth of NiSi, with solid Si3N4 favoured", "300 to 400 °C": "no growth of NiSi, with solid C favoured", "425 to 550 °C": "no growth of NiSi, with solid SiO2 favoured", "575 to 650 °C": "no growth of NiSi, with solid C favoured"}, "°C": [100, 150, 200, 250, 300, 350, 400], "Ni in a cycle": [0, 0, 0, 0, 0, 0, 0.0078], "Si in a cycle": [0, 0, 0, 0, 0, 0, 0], "Ni from the precursor alone, with no sink for its carbon": [0, 0.011, 0, 0.011, 0.0073, 0.0072, 0], "Ni from the precursor alone, if its residues can form solids, and its carbon graphite, with no barrier": [0, 0.011, 0, 0.011, 0.0073, 0.0072, 0], "still_changing_in_the_last_cycle": "125 and 575 °C", "C left in broken ligands by its first dose": [0.011, 0.55, 8.1, 14, 14, 15, 14], "at_400_°C_where_the_cycles_give_no_growth": {"left_on_each_nm2": {"O*": 5.2, "Ni*": 2.6, "Si*": 2.4, "cyclo[CCCHCHCH]*": 1.1}, "most_limiting_step": "The face is still slowly filling with O, of which the doses remove less than they bring."}}, "rev-vdW-DF2, if every adsorbate crowds every other": {"50 to 250 °C": "no growth of NiSi, with solid Si3N4 favoured", "275 to 500 °C": "no growth of NiSi, with solid C favoured", "525 °C": "self-limited growth, off the film's composition, with solid C favoured", "550 to 575 °C": "unlimited growth, off the film's composition, with solid C favoured; the precursor by itself deposits more if its residues can form Ni3C (which is unstable to its elements at 300 °C, and so stands for an impure film)", "600 °C": "self-limited growth, off the film's composition; a dose converts or removes nearly all of the main solid within reach, so the amounts may depend on that assumed depth", "625 to 650 °C": "self-limited growth, off the film's composition"}, "rev-vdW-DF2, if a metal atom can join or leave the film with one halogen, as at a kink": {"50 to 175 °C": "no growth of NiSi, with solid Si3N4 favoured", "200 °C": "no growth of NiSi, with solid C favoured", "225 to 250 °C": "no growth of NiSi, with solid Si3N4 favoured", "275 to 375 °C": "no growth of NiSi, with solid C favoured", "400 to 475 °C": "no growth of NiSi, with solid SiO2 favoured", "500 °C": "no growth of NiSi, with solid C favoured", "525 to 650 °C": "self-limited growth, with solid C favoured"}}, "one_simulated_cycle": {"about": "The mean of the last 37 of the 100 cycles, which swing, of rev-vdW-DF2's simulation at 525 °C, on each nm². Only the largest amounts are given.", "doses": [{"dose": "NiCp(NO)", "gases_given_off_less_taken_up": {"NiCp(NO)(g)": -0.16, "CO(g)": 0.1, "N2(g)": 0.074, "C2H2(g)": 0.034, "H2(g)": 0.03, "HCN(g)": 0.01}, "left_after_its_purge": {"cyclo[CCCHCHCH]*": 3.9, "cyclo[CH(Si)CHCHCHCH]*": 2.5, "Ni*": 0.39, "Si*": 0.28, "O*": 0.056}, "change_in_solids": {"NiSi(s)": -0.068, "Ni3Si2(s)": 0.031}}, {"dose": "SiH2Cl2", "gases_given_off_less_taken_up": {"SiH2Cl2(g)": -32, "H2(g)": 32, "SiCl2(g)": 32, "HCl(g)": 0.31, "C2H2(g)": 0.19, "CO(g)": 0.054, "CpH(g)": 0.035}, "left_after_its_purge": {"cyclo[CCCHCHCH]*": 3.9, "cyclo[CH(Si)CHCHCHCH]*": 2.4, "Si*": 0.4, "Ni*": 0.28}, "change_in_solids": {"NiSi(s)": 0.22, "Ni3Si2(s)": -0.03}}]}, "simulated_window_up_to_400_°C": {"rev-vdW-DF2": "none", "r²SCAN+rVV10": "none", "optB88-vdW": "none", "RPBE": "none", "agreement": "No functional has one.", "rev-vdW-DF2, if every adsorbate crowds every other": "none", "rev-vdW-DF2, if a metal atom can join or leave the film with one halogen, as at a kink": "none"}}